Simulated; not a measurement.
{"formula": "Zr3ON", "space_group": "R-3", "property": "relaxed structure and formation energy", "method": {"name": "r²SCAN", "program": "dft", "known_error": "On compounds other than oxides and halides in our tests, it missed measured formation enthalpies by 0.06 eV per atom and volumes by 1.6% on average. Its competing phases and elements may have used any of our builds. Put on one zero, their energies agreed within 0.13 meV per atom in nine of ten, but about one magnetic run in fifty ended in another state."}, "notes": ["A learned potential took the relaxation's first steps, and DFT finished it. No distortion of lower symmetry was looked for, except any that an order of spins or orbitals brings, so the crystal may be unstable against one.", "The hull is built from a list of measured and predicted phases of these elements, in the same method. Most of those were relaxed by a learned potential and then loosely by DFT, which in a few left the potential's cell as it was.", "In our tests the cohesive energies of 22 transition metals missed by 0.4 eV per atom on average, and a compound carries its elements' errors in proportion.", "The states at the Fermi level are averaged over about 0.1 eV.", "The formation energy is relative to ω-Zr (lower in r²SCAN than its usual form), O₂ molecules and N₂ molecules.", "Our list of phases has no other structure of this formula, so none was compared."], "structure": {"cell": {"a": 5.642, "c": 15.699}, "sites": [["Zr", "18f", 0.0034, 0.3406, 0.4183], ["O", "6c", 0, 0, 0.3386], ["N", "6c", 0, 0, 0.1629]], "relaxed_in": "r²SCAN", "before_relaxation": {"source": "a calculated one from the Alexandria database", "space_group": "R-3", "cell": {"a": 5.671, "c": 15.834}, "sites": [["Zr", "18f", 0.0032, 0.3408, 0.4183], ["O", "6c", 0, 0, 0.339], ["N", "6c", 0, 0, 0.1631]]}}, "values": {"formation_energy_eV_per_atom": -1.952, "energy_above_hull_meV_per_atom": 38, "cohesive_energy_eV_per_atom": 6.89, "band_gap_eV": 0.0, "states_at_fermi_level_per_eV_per_atom": 0.5, "unenhanced_sommerfeld_coefficient_mJ_per_K2_per_mol_of_atoms": 1.17, "density_g_per_cm3": 6.99, "volume_Å3_per_atom": 14.42, "magnetic_order": "none", "dimensions_of_bonding": 3, "is_polar": false, "nearest_neighbours_Å": {"Zr–N": 2.24, "Zr–O": 2.28}, "neighbours": {"Zr": "2 N at 2.24 and 2.29 Å, 2 O at 2.28 and 2.33 Å and 12 Zr at 3.14 to 3.31 Å", "O": "6 Zr (3 at 2.28 and 3 at 2.33 Å)", "N": "6 Zr (3 at 2.24 and 3 at 2.29 Å)"}, "lowest_mixture_of_other_formulas": [{"formula": "Zr2N", "space_group": "P4_2/mnm", "share_of_atoms": 0.6, "formation_energy_eV_per_atom": -1.38, "structure_is_from": "the Materials Project"}, {"formula": "ZrO", "space_group": "P-62m", "share_of_atoms": 0.4, "formation_energy_eV_per_atom": -2.905, "structure_is_by_analogy": true}], "energy_above_that_mixture_meV_per_atom": 38}, "notes_on_the_results": {"notes": ["Through its 2 O and 2 N, Zr shares edges with 4 Zr, and corners with 12 Zr (Zr–N/O–Zr 90 to 177°).", "The relaxed crystal is itself among the listed phases, one from Alexandria.", "No lower state came from starting with parallel or opposed spins."]}, "run_times": {"relaxation_and_ground_state": ["The learned potential PET-MAD, first guess at the structure, which DFT may not use (10 atoms): 14 s on 4 vCPUs (AMD EPYC).", "r²SCAN single point, 7 runs (10 atoms): from 7 s (245 k-points, light settings) to 22 s (245 k-points, spin-polarised, light settings) on 4 vCPUs (AMD EPYC), summing to 89 s.", "r²SCAN single point, 5 runs: from 7 s (10 atoms, 9×9×9 k-mesh) to 18 s (10 atoms, 245 k-points, spin-polarised, light settings) on 16 vCPUs, summing to 61 s.", "r²SCAN relaxation (10 atoms, 320 k-points, 6 steps): 8 s on 16 vCPUs (AMD EPYC).", "r²SCAN single point with band energies (10 atoms, 7×7×7 k-mesh, bands at 294 k-points): 9 s on 16 vCPUs (AMD EPYC).", "Together these used 28 vCPU-minutes."]}}